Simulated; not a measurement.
{"material": "amorphous SiO₂/largely crystalline HfO₂ with an oxide layer of V", "family": "dipole layers between amorphous silica and largely crystalline hafnia", "design": {"dopant": "V", "codopant": null, "share": 50}, "added_cations_1e14_per_cm2": {"V": 7.26}, "method": "Learned potentials made this structure. NEP89 quenched the two films, and PET-MAD relaxed them, and then, with every mass set to 25 u, melted the middle of the stack at 5000 K, held it at 3200 K for 4.5 ps, cooled it to 1400 K in 9 ps and then to 100 K, and relaxed it. r²SCAN at 500 eV (PAW, Γ point, dipole correction) then relaxed it for up to 12 steps, towards 0.12 eV/Å. Atoms tagged 0 stayed where the potentials put them, and those tagged 2 moved as one body. The undoped stacks' and crystalline oxides' values were calculated beforehand in the DFT code, with the same PAW files. A threshold shift is the vacuum step of a blank, which is the same stack with a layer of HfO₂, less this stack's.", "check_against_measurements": "This method missed its check: for six elements, differences between mean shifts were 0.32 V off, where 0.25 was allowed and predicting no change gives 0.44. That supports a large change's direction, and not its size. The other quantities are unchecked. No measured shift was compared for V.", "limits": "There is no silicon channel, gate metal or fixed charge, and the layer was put at the interface by hand. The potentials have no explicit long-range electrostatics. PET-MAD's energies favour large dipoles more than r²SCAN's do, so it probably exaggerates differences between layers. The slab's free faces can set its gap. The melt's height is fixed by an assumed volume for each oxide, which the added thickness mostly repeats.", "note": "This is one small glass. Its step scatters from glass to glass by 0.6 to 1.2 V, depending on the layer, so only the mean of many is a prediction. A state's shares are as the DFT code divides it among the atoms, and another division would give other shares.", "zero_of_the_shifts": "The blank only adds HfO₂ to HfO₂, which should shift nothing, yet its vacuum step lies 0.26 ± 0.05 V from that of the stack with no layer, for an unknown cause. So the zero of these shifts is unsure by about that much, and those from the blank were mostly more negative than the measured ones.", "threshold_shift_of_all_cells_V": {"mean": -0.254, "standard_error": 0.067, "cells": 125, "mean_from_the_stack_with_no_layer": 0.003}, "r2SCAN": {"vacuum_step_hafnia_less_silica_eV": -0.63, "slab_gap_eV": 2.038, "highest_filled_state_shares": {"Si": 0.0, "O": 0.95, "Hf": 0.05, "V": 0.0}, "lowest_empty_state_shares": {"Si": 0.01, "O": 0.25, "Hf": 0.01, "V": 0.73}, "threshold_shift_V": -0.611, "largest_force_left_eV_per_angstrom": 0.087, "dopants": {"V": {"effective_coordination_number": 3.82, "oxygen_bond_angstrom": 1.718, "share_of_its_oxygens_on_Si": 0.27, "share_of_its_oxygens_on_Hf": 0.57}}, "Si_O_Si_bridges": 41, "oxygens_on_one_Si": 14, "O_O_bonds": 0}, "structure_from_the_learned_potentials": {"cell_angstrom": [10.5, 10.5, 30.0], "elements": "Si Si O O O O Si Si O Si Si Si O O Si O O O O O Si Si Si O Si Si O O Si Si O Si O O O O O Si Si O O O O O O O O O O O Si O Si O O O Si O O O Si O O O O O O O O Si Si O O O O O Hf Hf Hf O O O Hf O O O O O Hf O Hf O Hf O O O O Hf O O Hf O Hf Hf Hf O O Hf Hf O Hf O O O O O Hf O O O O O Hf Hf Hf O Hf O Hf O O O O O O Hf O O O O O Hf O Hf O V O O O V O V V O O O V V O O O O O O O V V O O O O O", "tags": "1110111010001000001010101001111100010000111001100100101001011110011001011121111112121222212121211222122211121122221211122121211222111122222211211111111111111111111111111111", "positions_angstrom": [[2.451, 1.586, 11.422], [8.27, 0.934, 9.159], [1.926, 5.669, 9.57], [2.651, 1.291, 7.21], [2.156, 1.232, 13.015], [8.152, 9.634, 12.149], [4.333, 8.755, 12.524], [8.625, 1.405, 6.101], [5.379, 2.056, 13.976], [2.862, 2.906, 7.141], [1.826, 6.92, 8.494], [10.411, 3.842, 6.051], [9.083, 5.818, 16.415], [6.499, 3.457, 7.374], [7.624, 4.631, 7.418], [4.256, 3.054, 6.219], [7.015, 5.874, 6.594], [8.949, 10.359, 5.678], [5.808, 8.807, 11.939], [7.37, 8.236, 5.553], [9.366, 0.053, 11.63], [3.783, 0.12, 7.248], [1.744, 4.038, 9.584], [3.461, 9.398, 6.217], [7.312, 8.316, 11.707], [7.291, 8.768, 8.759], [8.755, 1.414, 7.744], [7.717, 7.0, 12.498], [8.219, 2.821, 12.194], [8.942, 3.932, 9.791], [0.19, 9.76, 12.112], [0.992, 7.764, 17.147], [2.096, 7.242, 5.348], [6.136, 8.044, 7.869], [7.091, 1.838, 5.615], [7.574, 8.661, 17.9], [9.135, 4.276, 6.964], [0.604, 6.722, 5.835], [6.324, 7.329, 6.405], [3.176, 3.6, 8.599], [0.054, 3.913, 9.348], [2.001, 0.386, 10.414], [8.232, 2.441, 9.771], [7.843, 4.937, 8.982], [9.776, 2.42, 5.469], [7.528, 8.004, 10.134], [1.68, 8.36, 9.281], [1.421, 3.504, 6.634], [3.222, 7.095, 7.67], [8.827, 4.127, 11.424], [3.409, 7.758, 6.192], [8.639, 8.682, 7.8], [2.729, 0.159, 14.154], [4.869, 7.239, 5.684], [3.367, 8.807, 11.216], [10.0, 7.893, 5.57], [8.78, 8.806, 6.151], [1.903, 3.043, 10.889], [7.026, 10.352, 9.007], [6.739, 2.365, 11.628], [2.311, 5.276, 16.214], [4.925, 6.936, 16.163], [1.147, 4.131, 16.149], [5.224, 0.85, 7.023], [3.758, 9.966, 8.709], [4.734, 4.158, 12.292], [10.275, 2.764, 18.762], [0.204, 5.249, 5.214], [0.657, 6.54, 7.452], [2.709, 9.494, 9.892], [5.748, 2.313, 6.502], [9.386, 0.141, 10.021], [7.677, 8.074, 15.227], [0.955, 9.514, 21.158], [7.894, 2.486, 24.78], [3.663, 2.787, 20.889], [7.67, 9.6, 19.687], [10.361, 4.094, 20.596], [0.529, 7.614, 20.472], [2.207, 8.794, 17.354], [5.193, 0.078, 16.972], [2.644, 5.991, 24.774], [5.012, 6.044, 18.048], [10.336, 2.489, 24.723], [1.484, 0.648, 18.68], [7.896, 5.985, 24.775], [2.637, 9.49, 24.778], [10.289, 7.742, 22.766], [9.04, 7.738, 24.353], [3.195, 5.295, 17.549], [6.454, 9.486, 23.253], [5.209, 4.346, 19.245], [9.041, 0.735, 24.355], [0.861, 5.803, 21.165], [7.567, 4.233, 22.963], [1.812, 9.271, 14.224], [6.27, 9.474, 21.106], [3.788, 0.737, 24.353], [5.04, 0.736, 22.768], [7.569, 0.734, 22.967], [4.162, 8.195, 20.696], [5.04, 7.735, 22.766], [3.788, 7.739, 24.35], [3.79, 4.238, 24.355], [4.898, 1.173, 20.669], [3.814, 10.088, 20.024], [6.302, 5.628, 21.17], [1.204, 5.991, 23.247], [2.985, 0.062, 17.608], [6.198, 2.718, 21.122], [6.454, 5.985, 23.252], [7.568, 7.738, 22.965], [5.04, 4.237, 22.77], [10.291, 0.737, 22.767], [9.057, 8.152, 19.926], [10.337, 5.99, 24.72], [8.266, 6.457, 14.294], [10.066, 7.548, 13.852], [2.427, 7.765, 20.048], [2.318, 7.742, 22.959], [2.319, 0.741, 22.962], [8.674, 3.084, 20.634], [6.453, 2.483, 23.253], [8.432, 9.601, 16.183], [1.201, 9.491, 23.248], [9.086, 0.553, 20.033], [0.557, 0.769, 20.386], [10.332, 9.491, 24.722], [1.204, 2.49, 23.25], [2.643, 2.49, 24.779], [1.055, 2.53, 21.135], [5.079, 7.627, 19.123], [6.291, 5.582, 14.418], [3.626, 5.641, 20.96], [5.079, 9.486, 24.721], [9.041, 4.235, 24.35], [5.085, 2.486, 24.727], [5.086, 5.99, 24.726], [7.889, 9.487, 24.786], [2.319, 4.24, 22.963], [6.394, 0.743, 19.21], [7.268, 4.419, 19.913], [10.29, 4.236, 22.765], [8.748, 6.905, 18.158], [9.772, 10.13, 14.7], [4.543, 4.308, 20.93], [3.408, 5.125, 14.962], [8.965, 3.068, 16.029], [6.074, 2.66, 16.392], [0.163, 9.092, 13.741], [7.375, 0.652, 15.103], [6.858, 2.199, 14.915], [8.784, 1.973, 18.757], [9.656, 4.846, 14.159], [0.44, 6.957, 18.478], [2.784, 0.668, 15.684], [5.67, 1.465, 17.723], [5.169, 2.633, 12.3], [4.203, 1.819, 18.452], [9.093, 5.421, 19.614], [4.221, 7.383, 13.417], [7.432, 2.94, 18.399], [7.774, 3.153, 13.733], [10.031, 8.451, 16.813], [4.079, 1.657, 11.342], [9.902, 4.378, 15.752], [4.751, 6.232, 14.65], [9.235, 1.553, 12.229], [4.09, 10.023, 13.513], [7.026, 5.814, 18.224], [8.6, 0.696, 17.581], [1.485, 6.684, 16.044]]}, "structure_after_r2SCAN": {"cell_angstrom": [10.5, 10.5, 30.0], "elements": "Si Si O O O O Si Si O Si Si Si O O Si O O O O O Si Si Si O Si Si O O Si Si O Si O O O O O Si Si O O O O O O O O O O O Si O Si O O O Si O O O Si O O O O O O O O Si Si O O O O O Hf Hf Hf O O O Hf O O O O O Hf O Hf O Hf O O O O Hf O O Hf O Hf Hf Hf O O Hf Hf O Hf O O O O O Hf O O O O O Hf Hf Hf O Hf O Hf O O O O O O Hf O O O O O Hf O Hf O V O O O V O V V O O O V V O O O O O O O V V O O O O O", "tags": "1110111010001000001010101001111100010000111001100100101001011110011001011121111112121222212121211222122211121122221211122121211222111122222211211111111111111111111111111111", "positions_angstrom": [[2.471, 1.638, 11.407], [8.26, 0.955, 9.163], [1.927, 5.678, 9.565], [2.651, 1.291, 7.21], [2.194, 1.346, 13.009], [8.09, 9.792, 12.13], [4.334, 8.914, 12.496], [8.625, 1.405, 6.101], [5.359, 2.311, 13.947], [2.862, 2.906, 7.141], [1.826, 6.92, 8.494], [10.411, 3.842, 6.051], [9.073, 6.124, 16.486], [6.499, 3.457, 7.374], [7.624, 4.631, 7.418], [4.256, 3.054, 6.219], [7.015, 5.874, 6.594], [8.949, 10.359, 5.678], [5.763, 8.952, 11.804], [7.37, 8.236, 5.553], [9.334, 0.187, 11.659], [3.783, 0.12, 7.248], [1.745, 4.051, 9.572], [3.461, 9.398, 6.217], [7.278, 8.455, 11.694], [7.291, 8.768, 8.759], [8.755, 1.414, 7.744], [7.652, 7.207, 12.596], [8.22, 2.978, 12.223], [8.955, 3.946, 9.774], [0.159, 9.932, 12.188], [0.97, 8.106, 17.21], [2.096, 7.242, 5.348], [6.136, 8.044, 7.869], [7.091, 1.838, 5.615], [7.542, 9.024, 17.948], [9.135, 4.276, 6.964], [0.604, 6.722, 5.835], [6.324, 7.329, 6.405], [3.176, 3.6, 8.599], [0.063, 3.909, 9.312], [1.997, 0.45, 10.388], [8.213, 2.473, 9.753], [7.843, 4.937, 8.982], [9.776, 2.42, 5.469], [7.564, 8.044, 10.152], [1.679, 8.373, 9.273], [1.421, 3.504, 6.634], [3.222, 7.095, 7.67], [8.877, 4.21, 11.391], [3.409, 7.758, 6.192], [8.639, 8.682, 7.8], [2.798, 0.328, 14.188], [4.869, 7.239, 5.684], [3.3, 8.897, 11.247], [10.0, 7.893, 5.57], [8.78, 8.806, 6.151], [1.902, 3.087, 10.888], [7.026, 10.352, 9.007], [6.736, 2.582, 11.637], [2.278, 5.613, 16.271], [4.86, 7.282, 16.171], [1.124, 4.465, 16.19], [5.224, 0.85, 7.023], [3.758, 9.966, 8.709], [4.649, 4.295, 12.18], [10.207, 3.115, 18.786], [0.204, 5.249, 5.214], [0.657, 6.54, 7.452], [2.682, 9.536, 9.884], [5.748, 2.313, 6.502], [9.395, 0.219, 10.047], [7.651, 8.382, 15.317], [0.909, 9.946, 21.177], [7.836, 2.9, 24.806], [3.617, 3.187, 20.921], [7.646, 9.982, 19.709], [10.311, 4.501, 20.642], [0.509, 8.029, 20.513], [2.165, 9.154, 17.427], [5.237, 0.455, 17.081], [2.586, 6.404, 24.8], [4.966, 6.414, 18.081], [10.278, 2.903, 24.749], [1.518, 1.058, 18.699], [7.838, 6.398, 24.801], [2.58, 9.904, 24.804], [10.232, 8.155, 22.792], [8.983, 8.152, 24.379], [3.156, 5.637, 17.61], [6.396, 9.9, 23.279], [5.162, 4.729, 19.277], [8.984, 1.149, 24.381], [0.818, 6.209, 21.193], [7.509, 4.646, 22.99], [1.841, 9.471, 14.29], [6.218, 9.86, 21.122], [3.73, 1.151, 24.379], [4.982, 1.15, 22.794], [7.511, 1.147, 22.993], [4.159, 8.581, 20.707], [4.983, 8.149, 22.792], [3.73, 8.152, 24.376], [3.732, 4.652, 24.381], [4.867, 1.575, 20.689], [3.838, 10.491, 19.918], [6.261, 6.039, 21.188], [1.146, 6.404, 23.273], [3.034, 0.376, 17.704], [6.127, 3.155, 21.136], [6.396, 6.398, 23.278], [7.51, 8.151, 22.991], [4.982, 4.65, 22.796], [10.234, 1.151, 22.793], [9.037, 8.549, 19.956], [10.279, 6.404, 24.746], [8.227, 6.752, 14.404], [10.042, 7.805, 13.966], [2.408, 8.209, 20.097], [2.26, 8.155, 22.985], [2.261, 1.154, 22.988], [8.619, 3.466, 20.655], [6.395, 2.897, 23.279], [8.399, 9.934, 16.24], [1.144, 9.904, 23.274], [9.066, 0.928, 20.069], [0.538, 1.189, 20.377], [10.274, 9.904, 24.748], [1.147, 2.903, 23.276], [2.585, 2.904, 24.805], [0.997, 2.947, 21.156], [5.03, 8.024, 19.107], [6.282, 5.801, 14.554], [3.632, 6.088, 20.966], [5.021, 9.9, 24.747], [8.983, 4.648, 24.376], [5.027, 2.9, 24.753], [5.029, 6.404, 24.752], [7.832, 9.9, 24.812], [2.261, 4.653, 22.99], [6.416, 1.186, 19.295], [7.208, 4.804, 19.944], [10.233, 4.649, 22.791], [8.716, 7.268, 18.207], [9.795, 10.405, 14.76], [4.498, 4.706, 20.961], [3.377, 5.418, 15.023], [8.952, 3.366, 16.095], [6.048, 3.014, 16.368], [0.177, 9.329, 13.838], [7.34, 0.932, 15.14], [6.812, 2.473, 14.915], [8.71, 2.347, 18.806], [9.585, 5.133, 14.216], [0.427, 7.303, 18.542], [2.898, 0.88, 15.695], [5.7, 1.882, 17.779], [5.134, 2.788, 12.24], [4.225, 2.256, 18.47], [9.031, 5.815, 19.668], [4.264, 7.557, 13.407], [7.374, 3.342, 18.4], [7.802, 3.366, 13.749], [10.001, 8.784, 16.883], [4.099, 1.722, 11.304], [9.873, 4.677, 15.805], [4.741, 6.484, 14.708], [9.198, 1.685, 12.257], [4.134, 10.176, 13.5], [6.978, 6.199, 18.238], [8.524, 1.044, 17.645], [1.47, 7.029, 16.104]]}, "run_times": ["melt and quench of 2 cells with the learned potential PET-MAD, 64 runs (172 atoms): 2,081 to 5,936 s each on 4 vCPUs (AMD EPYC, Intel Xeon).", "r²SCAN relaxation, 128 runs (172 atoms): 104 to 733 s each on 16 vCPUs (AMD EPYC, Intel Xeon).", "HSE06 single point, 4 runs (172 atoms): 557 to 805 s each on 16 vCPUs (AMD EPYC)."]}